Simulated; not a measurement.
{"formula": "MnFeRuSi", "space_group": "F-43m", "property": "Mössbauer parameters", "of": {"nucleus": "99Ru"}, "method": {"name": "r²SCAN", "program": "dft", "known_error": "In our tests its isomer shifts missed 11 measured ones by 0.06 mm/s on average, of a range of 1.9."}, "notes": ["The parameters are for atoms at rest. Velocities are for the γ ray of 89.4 keV. The coupling is eQVzz, for the excited level's tabulated quadrupole moment Q of +231 mb (Stone, IAEA, INDC(NDS)-0833, 2021).", "The hyperfine field rests on the calculated magnetic order, leaves out its orbital and dipolar parts, which can be as large, and isn't given as a value. In our tests on two oxides, with parallel spins, it was 0.9 and 2.9 times the measured one.", "The isomer shift is against Ru metal, from the density at the nucleus by a straight line that is fitted to the measured shifts of 11 sites. Four of those are complex ions, which we calculated in salts of our own choice. We haven't compared this nucleus's calculated couplings with measured ones.", "The gradients are those of the magnetic state, whose order, uneven filling of the orbitals or slight distortion can give a site a gradient or an asymmetry that the structure's symmetry forbids.", "The remaining notes are on the crystal's structure and ground state.", "r²SCAN puts the magnetic metals Cr, Fe and Co too low in energy beside many of their compounds, so one that has been made can seem unstable, most of all where that element is among its competing phases.", "r²SCAN can give a metal moments that are too large, or that the real one lacks, and can choose the wrong order."], "caution": "The crystal's structure or ground state is in some doubt; see the notes after the results.", "values": {"sites": {"Ru": {"isomer_shift_mm_per_s": -0.19, "quadrupole_coupling_mm_per_s": -0.04, "Vzz_1e21_V_per_m2": -0.5, "asymmetry": 0, "Vzz_axis": "along ⟨111⟩ (along its bonds to Mn and Si)", "contact_hyperfine_field_T": null}}}, "structure": {"cell": {"a": 5.764}, "sites": [["Mn", "4a", 0, 0, 0], ["Fe", "4c", 0.25, 0.25, 0.25], ["Ru", "4d", 0.75, 0.75, 0.75], ["Si", "4b", 0.5, 0.5, 0.5]], "relaxed_in": "r²SCAN", "starting_structure": "a calculated one from the Open Quantum Materials Database"}, "ground_state": {"method": "r²SCAN", "program": "dft", "energy_above_hull_meV_per_atom": 66, "magnetic_order": "antiferromagnetic"}, "notes_on_the_results": {"notes": ["At Ru the calculation gives a contact hyperfine field of size 5.7 T.", "By Löwdin's projections, Ru's d orbitals hold 7.58 electrons, and dxy + dx²−y² − (dxz + dyz)/2 − dz² is +0.04, with z along the axis of Vzz. These counts move charge from anions to cations, so they compare only between sites with like neighbours, and to about 0.03 electron. A positive imbalance makes Vzz more positive, but uneven p orbitals, which aren't counted, often outweigh it.", "The structure's symmetry would allow no gradient at Ru, but the magnetic order, or a distortion too slight to be shown, breaks that symmetry.", "The remaining notes are on the crystal's structure and ground state.", "In its magnetic order, a distortion strains the crystal by up to 0.9% and shifts atoms by up to 0.03 Å, which is averaged out in the structure that is given."]}, "run_times": {"this_property": ["r²SCAN single point with electric field gradients, 2 runs (8 atoms, spin-polarised): 43 s (2,048 k-points) and 58 s (4,000 k-points) on 16 vCPUs (AMD EPYC).", "r²SCAN single point (8 atoms, 864 k-points, spin-polarised): 71 s on 4 vCPUs (AMD EPYC).", "Together these used 32 vCPU-minutes."]}}